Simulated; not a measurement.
{"material": "amorphous Hf₅₅Sr₂₉Al₁₆ oxide", "family": "amorphous high-κ oxides", "design": {"base": "Hf", "second": "Sr", "second_percent": 29, "third": "Al", "third_percent": 16, "fourth": null, "fourth_percent": 0, "nitrogen": 0}, "nominal_atomic_percent": {"Al": 6.08, "Hf": 20.91, "O": 61.98, "Sr": 11.03}, "method": "The learned potential PET-MAD-S 1.6 cooled 6 melts of about 100 atoms (starting temperature 4400 to 4500 K) at 97 to 99 K/ps, with its pressure corrected to DFT's, to 45% of their starting temperature, and then to 300 K in a few ps. r²SCAN+rVV10 then relaxed each glass's atoms and volume at 0 K. Springs kept the hot anions from pairing. So fast a quench leaves more disorder than a real glass has, and the composition may really crystallise or unmix. VASP then calculated the cells in r²SCAN+rVV10 at one k-point, without spin. A cell counts as relaxed if no force is over 0.15 eV/Å. A learned potential proposes how the ions follow a strain or a field, and directions in which it slides are pinned. That can leave one cell's modulus a fifth too high. The moduli are Voigt's averages, an upper bound. Neighbours are counted within 1.32 times the cation's usual distance to its three nearest anions, and their means are over the cations. The mean bond length averages each kind of bond's median. The formation energy is from the elements' crystals and molecules, whose runs had their own cutoff and k-meshes, with no correction. The electrons' responses are plain r²SCAN's. The spectrum is of independent electrons on a finer mesh, with the empty bands raised by HSE06's shift. Tauc's line is fitted where α is 30,000 to 200,000 per cm, and no gap is given where it ends well below the cells' lowest transitions. The index is at 633 nm, from ε∞ in a finite field, with that spectrum's dispersion.", "check_against_measurements": {"summary": "Against measurements on dense films and bulk glasses of oxides and oxynitrides, this method's mean error, and its root-mean-square error in a change, were: density 1% low and 5% (45 cases); Young's modulus 18% low and 21% (29 cases); index 1% high and 3% (34 cases); dielectric constant κ 3% low and 37% (76 cases); Tauc gap 13% low and 23% (31 cases, and 1 with no value). Over amorphous materials of all sorts, they were 1% high and 2% for 50 bond lengths, and 1% high and 13% for 53 coordination numbers. No formation energy or thermal conductivity was compared.", "properties": {"density": {"bar": "met", "least_change_taken_as_resolved": "12%"}, "Young's modulus": {"bar": "missed, with an error in a change of 21% (23% among films), against a bar of 11% and 64% for predicting no change", "least_change_taken_as_resolved": "26%"}, "refractive index": {"bar": "missed, with an error in a change of 4.1% among films, against a bar of 3.5% and 19% for predicting no change", "least_change_taken_as_resolved": "7%"}, "dielectric constant κ": {"bar": "missed, with an error in a change of 37% (45% among films), against a bar of 15% and 90% for predicting no change", "least_change_taken_as_resolved": "57%"}, "Tauc gap": {"bar": "missed, with an error in a change of 23%, against a bar of 9% and 39% for predicting no change", "least_change_taken_as_resolved": "26%"}, "mean bond length": {"bar": "missed, with an error in a change of 2.7% among films, against a bar of 2% and 22% for predicting no change", "least_change_taken_as_resolved": "4%"}, "mean coordination number": {"bar": "missed, with an error in a change of 13% (15% among films), against a bar of 10% and 69% for predicting no change", "least_change_taken_as_resolved": "17%"}}}, "density_g_per_cm3": {"mean": 7.038, "standard_error": 0.043, "cells": 6}, "youngs_modulus_gpa": {"mean": 108.37, "standard_error": 4.56, "cells": 6}, "refractive_index": {"mean": 1.921, "standard_error": 0.005, "cells": 4}, "static_dielectric_constant": {"mean": 14.666, "standard_error": 0.225, "cells": 4}, "tauc_gap_ev": {"mean": 5.596, "standard_error": 0.044, "cells": 4}, "mean_coordination": {"mean": 6.048, "standard_error": 0.032, "cells": 6}, "mean_bond_length_angstrom": {"mean": 2.226, "standard_error": 0.005, "cells": 6}, "formation_energy_ev_per_atom": {"mean": -3.56, "standard_error": 0.007, "cells": 6}, "reuss_lower_bound_on_youngs_modulus_gpa": 97.051, "neighbours": {"Al": {"O": {"number": 4.25, "median_distance_angstrom": 1.777}}, "Hf": {"O": {"number": 5.96, "median_distance_angstrom": 2.086}}, "O": {"Al": {"number": 0.411, "median_distance_angstrom": 1.777}, "Hf": {"number": 2.019, "median_distance_angstrom": 2.086}, "Sr": {"number": 1.277, "median_distance_angstrom": 2.592}}, "Sr": {"O": {"number": 7.197, "median_distance_angstrom": 2.592}}}, "spectrum": {"note": "Near and below the gap it includes the defect states that so fast a quench leaves.", "photon_energy_ev": [4.6, 5.1, 5.6, 6.1, 6.6, 7.1, 7.6, 8.1, 8.6], "epsilon_2": [0.0, 0.004, 0.053, 0.295, 1.033, 2.302, 3.468, 4.156, 4.393]}, "notes_on_the_results": {"remarks": ["HSE06's highest filled and lowest empty levels at Γ, which may be a defect's, lie 4.98, 5.37, 4.93, 5.11 eV apart in the cells. It puts the six levels on each side of the gap 1.09 eV further apart, on average, than r²SCAN does.", "Tauc's line is fitted to the cells' mean r²SCAN spectrum of independent electrons, raised by that much, where α is 30,000 to 200,000 cm⁻¹. α first reaches 10,000 cm⁻¹ at 5.70 eV and 100,000 cm⁻¹ at 6.45 eV.", "The cells' own indices are 1.909, 1.922, 1.918, 1.933, and those cells' mean density is 7.068 g/cm³."]}, "run_times": ["melt and quench on the learned potential PET-MAD-S 1.6 (with VASP's single points, to correct its pressure), 6 runs (100 atoms): 5,682 to 8,890 s each on 4 vCPUs (AMD EPYC).", "r²SCAN+rVV10 relaxation in VASP, 6 runs (100 atoms): 364 to 1,591 s each on 16 vCPUs (AMD EPYC, Intel Xeon).", "r²SCAN response to a field in VASP, 4 runs (100 atoms): 1,403 to 2,092 s each on 16 vCPUs (AMD EPYC, Intel Xeon).", "r²SCAN+rVV10 force constants in VASP, 4 runs (100 atoms): 575 to 1,259 s each on 16 vCPUs (AMD EPYC, Intel Xeon).", "r²SCAN+rVV10 elastic constants in VASP, 6 runs (100 atoms): 722 to 2,232 s each on 16 vCPUs (AMD EPYC, Intel Xeon).", "HSE06 levels in VASP, 4 runs (100 atoms): 196 to 372 s each on 16 vCPUs (AMD EPYC, Intel Xeon).", "r²SCAN optical spectrum in VASP, 4 runs (100 atoms): 417 to 722 s each on 16 vCPUs (AMD EPYC, Intel Xeon)."]}